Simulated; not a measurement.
{"material": "CrSi on O-terminated diamond(110)", "family": "contacts to diamond", "design": {"semiconductor": "diamond", "face": "(110)", "contact": "CrSi", "termination": "O"}, "name": "CrSi on O-terminated diamond(110)", "semiconductor": "diamond", "semiconductor_face": "(110)", "contact": "CrSi", "contact_structure": "FeSi type", "contact_space_group": "P2_13", "spin": "collinear, started from parallel moments", "terminating_element": "O", "segregated_element": null, "method": "Periodic cells of alternating semiconductor and contact, each with two interfaces and its own orientation of the contact, which takes the strain. The learned potential PET-MAD chose each cell's endings and arrangement. Our DFT code then relaxed all but the semiconductor's middle in r²SCAN (PAW, 480 eV). That build's own runs of the bulk crystals set its energies and levels against tables of the crystals' lattices, energies of formation and HSE06 band edges. Those tables and the comparison with measurements were made beforehand, with older builds of our DFT code. A barrier joins r²SCAN's Fermi level to the bulk's HSE06 band edges through the electrostatic potential in that middle, with spin–orbit coupling in the valence edge. It and the interface energy are means of the cell's two interfaces. The interface energy is against the bulk semiconductor and the strained contact, whose strain energy is r²SCAN's, at the chemical potentials given, which are in the middle of any range that is left free, and against the pure element for any added atoms. What any stress in that crystal adds to their difference is taken out. The comparison with measurements doesn't test that strain energy. The interface energy with no reservoir has each cell at the potentials that favour it least, of those that the two crystals allow. A relaxation has settled once its forces are under 0.12 eV/Å and the next step promises under 0.03 eV, or once they are under 0.35 eV/Å and two steps have gained under 0.03 eV.", "check_against_measurements": {"summary": "This method failed its comparison with measurements on such contacts. Against published hole barriers of 38 contacts on bare or terminated diamond, it was 0.62 eV off (root mean square), and 0.31 eV too high on average. The difference between two contacts or terminations was 0.66 eV off, which ties with the 0.67 eV of predicting none. Compounds and interface energies are unchecked. That comparison came before terminated faces were made to keep their order, and a rerun of most of those cases was no better. The calculated gap is 5.30 eV, against a measured 5.47 (as quoted by Baumann and Nemanich, Journal of Applied Physics 83, 2072, 1998). So these values are this method's, and aren't known to be a real contact's.", "properties": {}}, "notes": ["with one cell, the barrier is that of the arrangement found, and another search could give a different one", "the interface energy includes the added atoms' binding, against their own gas or crystal, so it can be negative", "every interface is clean and at 0 K; the search lets the outer 3 to 4 Å of each crystal mix, which for a reactive metal can take up most or all of the contact, as that may be only 11 Å thick", "the search is short and can miss the lowest arrangement, and the barriers have no image lowering or band bending", "the k-mesh is shifted to leave out the zone's centre, so states at a band's very edge aren't sampled; a negative barrier means that the Fermi level lies in the band, and its size is rough", "VASP supplied the band edges' small steps from the k-mesh to the true extrema, and the spin–orbit shift", "each face has one terminating atom for each of its outer atoms, and the search favoured arrangements that keep that layer on it under the contact"], "caution": "Some of these results are doubtful; see the notes after them.", "electron_barrier_eV": 3.37, "hole_barrier_eV": 1.92, "hse06_band_gap_eV": 5.3, "interface_energy_J_per_m2": -2.63, "interface_energy_with_no_reservoir_J_per_m2": -2.29, "values_are": "means over the cells", "cells_without_a_result": 0, "barrier_standard_error_eV": 0.52, "barrier_standard_error_is": "from the 0.52 eV by which such a contact's cells usually scatter", "chemical_potentials_against_the_elements_eV": {"C": 0.0, "Cr": -0.29, "Si": -0.29}, "cells": [{"contact_face": "(110)", "contact_strains_percent": [-5.1, -5.1], "area_angstrom2": 26.9, "formula": "C78Cr16O12Si12", "electron_barrier_eV": 3.37, "hole_barrier_eV": 1.92, "interface_energy_J_per_m2": -2.63, "k_mesh": [6, 4, 1], "largest_force_eV_per_angstrom": 0.143, "relaxation_settled": true, "thickest_mixed_layer_angstrom": 0.0, "contact_atoms": 28, "contact_atoms_over_3.6_angstrom_from_the_semiconductors": 22, "structure_from_the_learned_potential": {"lattice_angstrom": [[2.518, 3.561, 0.0], [-5.035, 3.561, 0.0], [0.159, -2.299, 31.224]], "species": ["Si", "Si", "Si", "Cr", "Cr", "Cr", "Cr", "O", "O", "O", "O", "O", "O", "C", "C", "C", "C", "C", "C", "C", "C", "C", "C", "C", "C", "C", "C", "C", "C", "C", "C", "C", "C", "C", "C", "C", "C", "C", "C", "C", "C", "C", "C", "C", "C", "C", "C", "C", "C", "C", "C", "C", "C", "C", "C", "C", "C", "C", "C", "C", "C", "C", "C", "C", "C", "C", "C", "C", "C", "C", "C", "C", "C", "C", "C", "C", "C", "C", "C", "C", "C", "C", "C", "C", "C", "C", "C", "C", "C", "C", "C", "O", "O", "O", "O", "O", "Cr", "O", "Cr", "Cr", "Cr", "Si", "Si", "Si", "Si", "Cr", "Cr", "Cr", "Cr", "Si", "Si", "Si", "Si", "Cr", "Cr", "Cr", "Cr", "Si"], "cartesian_positions_angstrom": [[-0.526, 0.455, -11.75], [-0.433, 3.151, -11.544], [-2.214, 5.18, -10.857], [-2.355, 1.704, -10.791], [1.293, 3.308, -9.429], [-3.74, 3.421, -9.298], [-1.25, 3.487, -9.334], [-1.314, 1.622, -9.315], [-3.761, 5.177, -8.51], [-1.26, 5.222, -8.432], [2.455, 3.547, -7.975], [0.02, 3.455, -7.998], [-2.465, 3.43, -7.937], [1.262, 1.83, -7.006], [-1.268, 5.419, -6.987], [-2.542, 6.262, -6.881], [-0.008, 2.632, -6.89], [-2.482, 2.615, -6.848], [-1.249, 1.848, -6.745], [-3.774, 4.43, -5.719], [-1.268, 4.435, -5.72], [1.262, 4.454, -5.652], [2.508, 3.567, -5.643], [0.002, 3.571, -5.651], [-2.519, 3.564, -5.642], [-1.26, 5.344, -4.427], [1.257, 1.788, -4.429], [-0.003, 2.678, -4.403], [-2.515, 6.232, -4.405], [-2.521, 2.673, -4.397], [-1.259, 1.786, -4.375], [-2.518, 3.561, -3.147], [-1.259, 4.451, -3.147], [-2.518, 7.121, -3.147], [-3.777, 4.451, -3.147], [-0.0, 3.561, -3.147], [-1.259, 0.89, -3.147], [-1.259, 5.341, -1.888], [-2.518, 2.67, -1.888], [-3.777, 5.341, -1.888], [-2.518, 6.231, -1.888], [-1.259, 1.78, -1.888], [-0.0, 2.67, -1.888], [-2.518, 3.561, -0.629], [-1.259, 4.451, -0.629], [-2.518, 7.121, -0.629], [-3.777, 4.451, -0.629], [-0.0, 3.561, -0.629], [1.259, 4.451, -0.629], [-1.259, 5.341, 0.629], [-2.518, 2.67, 0.629], [-3.777, 5.341, 0.629], [-2.518, 6.231, 0.629], [-1.259, 1.78, 0.629], [0.0, 2.67, 0.629], [-2.518, 3.561, 1.888], [-1.259, 4.451, 1.888], [-2.518, 7.121, 1.888], [-3.777, 4.451, 1.888], [-0.0, 3.561, 1.888], [1.259, 4.451, 1.888], [-1.259, 5.341, 3.147], [-2.518, 2.67, 3.147], [-3.777, 5.341, 3.147], [-2.518, 6.231, 3.147], [-1.259, 1.78, 3.147], [-0.0, 2.67, 3.147], [-2.516, 3.562, 4.392], [-3.78, 4.453, 4.395], [-1.26, 4.453, 4.394], [-0.004, 0.002, 4.41], [-0.004, 3.56, 4.42], [1.256, 4.449, 4.419], [-2.513, 2.67, 5.634], [-1.256, 5.341, 5.642], [1.254, 1.778, 5.649], [-2.525, 6.23, 5.67], [-0.003, 2.665, 5.696], [-1.262, 1.777, 5.689], [-1.254, 4.454, 6.882], [-3.781, 4.442, 6.873], [-2.513, 3.576, 6.897], [-0.006, 0.021, 6.956], [-0.004, 3.573, 6.989], [1.249, 4.44, 6.98], [-2.526, 2.64, 8.012], [-1.242, 5.383, 8.098], [-3.755, 5.305, 8.093], [-2.526, 6.184, 8.151], [-1.301, 1.837, 8.251], [0.012, 2.589, 8.252], [-1.223, 4.566, 9.179], [-3.664, 4.515, 9.184], [-2.51, 6.487, 9.542], [-1.416, 1.304, 9.556], [0.083, 2.87, 9.686], [-2.42, 4.864, 10.467], [-2.648, 3.077, 10.552], [1.334, 3.498, 10.848], [-1.042, 2.423, 11.1], [-3.623, 3.097, 12.094], [-0.454, 4.515, 12.226], [-2.993, 5.403, 12.715], [-0.391, 0.867, 12.977], [-1.962, 2.974, 13.707], [0.284, 3.015, 13.809], [-1.199, 5.159, 14.462], [-3.646, 4.319, 14.648], [-1.12, 1.32, 15.283], [-2.909, 6.355, 15.493], [-0.415, 3.552, 16.089], [-2.888, 2.66, 16.334], [0.557, 1.221, 16.97], [-2.24, 4.82, 17.181], [1.387, 3.393, 17.808], [-1.159, 2.463, 18.011], [-3.617, 3.094, 18.564], [-0.408, 4.525, 18.826]]}, "structure_relaxed_in_r2scan": {"lattice_angstrom": [[2.518, 3.561, 0.0], [-5.035, 3.561, 0.0], [-0.012, -2.214, 31.54]], "species": ["Si", "Si", "Si", "Cr", "Cr", "Cr", "Cr", "O", "O", "O", "O", "O", "O", "C", "C", "C", "C", "C", "C", "C", "C", "C", "C", "C", "C", "C", "C", "C", "C", "C", "C", "C", "C", "C", "C", "C", "C", "C", "C", "C", "C", "C", "C", "C", "C", "C", "C", "C", "C", "C", "C", "C", "C", "C", "C", "C", "C", "C", "C", "C", "C", "C", "C", "C", "C", "C", "C", "C", "C", "C", "C", "C", "C", "C", "C", "C", "C", "C", "C", "C", "C", "C", "C", "C", "C", "C", "C", "C", "C", "C", "C", "O", "O", "O", "O", "O", "Cr", "O", "Cr", "Cr", "Cr", "Si", "Si", "Si", "Si", "Cr", "Cr", "Cr", "Cr", "Si", "Si", "Si", "Si", "Cr", "Cr", "Cr", "Cr", "Si"], "cartesian_positions_angstrom": [[-0.454, 0.374, -11.839], [-0.428, 3.188, -11.66], [-2.183, 5.168, -10.977], [-2.328, 1.714, -10.897], [1.262, 3.289, -9.461], [-3.754, 3.404, -9.251], [-1.218, 3.508, -9.359], [-1.321, 1.638, -9.425], [-3.773, 5.196, -8.503], [-1.257, 5.225, -8.444], [2.444, 3.562, -7.956], [0.019, 3.477, -7.981], [-2.447, 3.431, -7.936], [1.26, 1.838, -7.011], [-1.268, 5.414, -6.992], [-2.543, 6.263, -6.879], [-0.004, 2.65, -6.883], [-2.488, 2.625, -6.85], [-1.248, 1.824, -6.756], [-3.771, 4.432, -5.726], [-1.26, 4.434, -5.722], [1.267, 4.443, -5.631], [2.52, 3.567, -5.64], [0.006, 3.565, -5.646], [-2.514, 3.562, -5.647], [-1.258, 5.345, -4.428], [1.262, 1.787, -4.431], [-0.001, 2.672, -4.398], [-2.512, 6.232, -4.404], [-2.518, 2.675, -4.396], [-1.258, 1.783, -4.379], [-2.518, 3.561, -3.147], [-1.259, 4.451, -3.147], [-2.518, 7.121, -3.147], [-3.777, 4.451, -3.147], [0.0, 3.561, -3.147], [-1.259, 0.89, -3.147], [-1.259, 5.341, -1.888], [-2.518, 2.67, -1.888], [-3.777, 5.341, -1.888], [-2.518, 6.231, -1.888], [-1.259, 1.78, -1.888], [0.0, 2.67, -1.888], [-2.518, 3.561, -0.629], [-1.259, 4.451, -0.629], [-2.518, 7.121, -0.629], [-3.777, 4.451, -0.629], [0.0, 3.561, -0.629], [1.259, 4.451, -0.629], [-1.259, 5.341, 0.629], [-2.518, 2.67, 0.629], [-3.777, 5.341, 0.629], [-2.518, 6.231, 0.629], [-1.259, 1.78, 0.629], [0.0, 2.67, 0.629], [-2.518, 3.561, 1.888], [-1.259, 4.451, 1.888], [-2.518, 7.121, 1.888], [-3.777, 4.451, 1.888], [0.0, 3.561, 1.888], [1.259, 4.451, 1.888], [-1.259, 5.341, 3.147], [-2.518, 2.67, 3.147], [-3.777, 5.341, 3.147], [-2.518, 6.231, 3.147], [-1.259, 1.78, 3.147], [0.0, 2.67, 3.147], [-2.515, 3.561, 4.393], [-3.778, 4.454, 4.396], [-1.261, 4.454, 4.396], [-0.0, -0.001, 4.414], [-0.005, 3.562, 4.422], [1.26, 4.446, 4.419], [-2.514, 2.669, 5.635], [-1.253, 5.338, 5.647], [1.254, 1.779, 5.649], [-2.522, 6.227, 5.674], [0.001, 2.666, 5.699], [-1.26, 1.78, 5.69], [-1.25, 4.443, 6.882], [-3.782, 4.442, 6.868], [-2.519, 3.572, 6.886], [-0.002, 0.016, 6.959], [0.002, 3.568, 6.999], [1.254, 4.44, 6.98], [-2.531, 2.635, 8.008], [-1.253, 5.35, 8.109], [-3.754, 5.297, 8.097], [-2.522, 6.172, 8.152], [-1.297, 1.832, 8.252], [0.019, 2.592, 8.282], [-1.244, 4.528, 9.171], [-3.67, 4.488, 9.154], [-2.504, 6.462, 9.541], [-1.436, 1.327, 9.544], [0.102, 2.86, 9.698], [-2.456, 4.839, 10.502], [-2.771, 3.059, 10.623], [1.415, 3.539, 10.819], [-1.151, 2.432, 11.081], [-3.706, 3.115, 12.178], [-0.524, 4.505, 12.346], [-3.097, 5.383, 12.809], [-0.507, 0.872, 13.092], [-2.066, 3.009, 13.84], [0.18, 3.016, 13.942], [-1.297, 5.23, 14.604], [-3.785, 4.275, 14.804], [-1.246, 1.345, 15.465], [-3.066, 6.337, 15.68], [-0.568, 3.577, 16.184], [-3.043, 2.66, 16.572], [0.427, 1.188, 17.14], [-2.345, 4.81, 17.374], [1.192, 3.392, 18.01], [-1.242, 2.585, 18.189], [-3.815, 3.144, 18.848], [-0.511, 4.631, 19.096]]}}], "notes_on_the_results": {"notes": ["in cell 1 some or most of the terminating atoms have left the carbon, so the face is no longer as it's named", "in the cell the relaxation counts as settled only because its last two steps gained under 0.03 eV, so its energy could fall further", "the search could add or remove atoms at the chemical potentials given, as if from a reservoir, and the interface energy includes what that gained; had the two crystals been their only source, with pure elements left over, the same cells would give −2.29 J/m², or less if those elements reacted in turn", "the learned potential has no spin; in r²SCAN the moments were started parallel, and some may have turned over; no other start was tried, though another order may lie lower, and the real crystal may be antiferromagnetic or nonmagnetic"]}, "run_times": ["structure search with the learned potential PET-MAD (118 atoms): 979 s on 16 vCPUs (AMD EPYC).", "r²SCAN relaxation in our DFT code (118 atoms): 5,190 s on 16 vCPUs (Intel Xeon).", "r²SCAN relaxation of a contact's cell in our DFT code (118 atoms): 499 s on 32 vCPUs (Intel Xeon).", "r²SCAN single point of a contact's cell in our DFT code (118 atoms): 259 s on 60 vCPUs (AMD EPYC).", "r²SCAN single point of the bulk semiconductor in our DFT code (2 atoms): 3 s on 16 vCPUs (AMD EPYC).", "r²SCAN single points of the bulk references in our DFT code, 4 runs (1 to 8 atoms): 3 to 12 s each on 8 vCPUs (AMD EPYC, Intel Xeon).", "r²SCAN single points of the bulk references in our DFT code (2 atoms): 5 s on 16 vCPUs (AMD EPYC).", "r²SCAN relaxation of the bulk contact, strained and unstrained, in our DFT code (8 atoms): 434 s on 4 vCPUs (Intel Xeon)."]}